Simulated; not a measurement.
{"formula": "YAlO3", "space_group": "Imma", "property": "dielectric response", "method": {"name": "r²SCAN perturbation theory, at 0 K", "program": "dft", "known_error": "In our tests against measurements, in r²SCAN, electronic permittivities of main-group and closed-shell compounds were typically 4% too high (65 crystals), and static ones from 20 to 40 were 16% off (20, mostly measured at room temperature)."}, "notes": ["The indices and the reflectance, at normal incidence, hold well below the gap and above the vibrations, and the polarisability is by Clausius and Mossotti's relation. A single permittivity is a mean over directions, and the single index and the reflectance follow from the mean electronic permittivity. The principal indices are listed lowest first, and the birefringence is their spread.", "Tensors have x along a and y in the plane of a and b, and a Born tensor is that of the atom at its site's listed position, with a row for each direction of the field. An element's sites are numbered in the structure's order.", "The listed frequencies are harmonic, at Γ and transverse, with each degenerate set given once. Stability away from Γ wasn't calculated.", "The remaining notes are on the crystal's structure and ground state.", "The gap in r²SCAN is typically 20 to 30% too narrow, by our tests."], "caution": "The crystal's structure or ground state is in some doubt; see the notes after the results.", "values": {"static_permittivity": 22.3, "electronic_permittivity": 3.93, "ionic_permittivity": 18.4, "refractive_index": 1.98, "principal_refractive_indices": [1.949, 1.988, 2.013], "birefringence": 0.064, "reflectance_below_the_gap": 0.109, "electronic_polarisability_Å3_per_formula_unit": 5.97, "static_permittivity_tensor": [[34.4, 0, 0], [0, 17.3, 0], [0, 0, 15.3]], "electronic_permittivity_tensor": [[3.95, 0, 0], [0, 3.8, 0], [0, 0, 4.05]], "born_charges_e": [{"site": "Y", "mean": 3.94, "tensor": [[3.99, 0, 0], [0, 3.61, 0], [0, 0, 4.21]]}, {"site": "Al", "mean": 2.94, "tensor": [[2.83, 0, 0], [0, 3.02, 0.28], [0, -0.11, 2.96]]}, {"site": "O1", "mean": -2.29, "tensor": [[-2.09, 0, 0], [0, -2.34, 0], [0, 0, -2.44]]}, {"site": "O2", "mean": -2.29, "tensor": [[-2.36, 0, 0], [0, -2.14, 0], [-0.01, 0, -2.37]]}], "infrared_active_frequencies_cm-1": [137, 225, 261, 306, 421, 445, 447, 476, 495, 519, 640, 667, 724], "permittivity_that_each_adds": [8.72, 2.91, 2.15, 0.21, 1.4, 1.06, 0.45, 0.78, 0.28, 0.1, 0.08, 0.17, 0.07], "other_optical_frequencies_cm-1": [103, 123, 186, 212, 217, 363, 364, 484, 493, 515, 520, 531, 557, 777], "highest_polar_longitudinal_frequency_cm-1": 803}, "measured": ["Measured on YAlO3 (orthorhombic distorted perovskite (Pbnm), Pnma): electronic permittivity 3.625 (single crystal, along b, 300 K, spectroscopic ellipsometry).", "Measured on YAlO3 (orthorhombic distorted perovskite (Pbnm), Pnma): electronic permittivity 3.7 (single crystal, along c, 300 K, spectroscopic ellipsometry).", "Measured on YAlO3 (perovskite): refractive index 1.94 (emission peak 347 nm).", "Measured on YAlO3 (Pnma): refractive index 1.95 (298 K, Ce-activated).", "Measured on YAlO3 (Pnma): refractive index 1.96.", "Measured on YAlO3 (Pnma): size of the birefringence 0.017 (single crystal, at 589 nm).", "Measured on YAlO3 (Pnma): static permittivity 16 (300 K, at 10 GHz).", "Measured on YAlO3 (phase not stated): static permittivity 16 (77 K, at 10 GHz).", "Measured on YAlO3 (Pnma): static permittivity 16 (298 K)."], "structure": {"cell": {"a": 5.203, "b": 7.416, "c": 5.243}, "sites": [["Y", "4e", 0, 0.25, 0.487], ["Al", "4a", 0, 0, 0], ["O", "4e", 0, 0.25, 0.9121], ["O", "8g", 0.25, 0.0483, 0.25]], "relaxed_in": "r²SCAN", "starting_structure": "a guess, made by putting other elements into another crystal's structure, and relaxing or resizing it with learned potentials"}, "ground_state": {"method": "r²SCAN", "program": "dft", "energy_above_hull_meV_per_atom": 25, "magnetic_order": "none"}, "notes_on_the_results": {"notes": ["Of the 18.4 that the ions add to the mean permittivity, 8.72 comes from the vibration at 137 cm⁻¹ (kinetic energy 55% O and 37% Y), 2.91 from that at 225 cm⁻¹ (45% Y, 42% O and 13% Al) and 2.15 from that at 261 cm⁻¹ (45% Y, 37% O and 18% Al). The polar vibrations' mean frequency, weighted by what each adds and taken over inverse squares, is 178 cm⁻¹.", "The lowest optical vibration's kinetic energy is 100% O, and the highest one's 100% O.", "The structure's symmetry forbids piezoelectricity.", "The remaining notes are on the crystal's structure and ground state.", "The crystal lies 25 meV per atom above another structure of this formula, one from the Materials Project in space group Pnma."]}, "run_times": {"this_property": ["r²SCAN DFPT Γ-point phonons, permittivity and Born charges with their ground state (10 atoms, 108 k-points, further k-points of its own for the field's response): 14 s on 16 vCPUs (AMD EPYC)."]}}